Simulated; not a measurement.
{"formula": "Y4CuPSe2", "space_group": "P2/m", "property": "electric field gradients and quadrupole couplings", "method": {"name": "r²SCAN", "program": "dft", "known_error": "In our tests on 74 crystals, 83 quadrupole couplings of various elements lay typically 10% from the measured ones, and within 25% four times in five, though small ones can be far off."}, "notes": ["The gradients are for atoms at rest. Vzz is the tensor's principal value of largest size. A coupling is the size of eQVzz/h, for the isotope's tabulated quadrupole moment Q (Stone, IAEA, INDC(NDS)-0833, 2021). A site's number counts its element's sites in the structure's order."], "caution": "Some of these results are doubtful; see the notes after them.", "structure": {"cell": {"a": 7.002, "b": 3.992, "c": 7.107, "beta": 108.58}, "sites": [["Y", "2m", 0.2582, 0, 0.7663], ["Y", "2n", 0.2474, 0.5, 0.2382], ["Cu", "1a", 0, 0, 0], ["P", "1e", 0.5, 0.5, 0], ["Se", "1f", 0, 0.5, 0.5], ["Se", "1g", 0.5, 0, 0.5]], "relaxed_in": "r²SCAN", "starting_structure": "a calculated one from the Alexandria database"}, "values": {"sites": {"Y1": {"Vzz_1e21_V_per_m2": -0.56, "asymmetry": 0.97}, "Y2": {"Vzz_1e21_V_per_m2": -1.55, "asymmetry": 0.5}, "Cu": {"Vzz_1e21_V_per_m2": 2.04, "asymmetry": 0.98, "isotope": "63Cu", "quadrupole_coupling_size_MHz": 10.9, "highest_NQR_line_MHz": 6.24}, "P": {"Vzz_1e21_V_per_m2": -0.43, "asymmetry": 0.53}, "Se1": {"Vzz_1e21_V_per_m2": -1.41, "asymmetry": 0.93}, "Se2": {"Vzz_1e21_V_per_m2": 0.76, "asymmetry": 0.22}}}, "ground_state": {"method": "r²SCAN", "program": "dft", "energy_above_hull_meV_per_atom": 69, "magnetic_order": "none"}, "notes_on_the_results": {"notes": ["By Löwdin's projections, Cu's d orbitals hold 9.70 electrons, and dxy + dx²−y² − (dxz + dyz)/2 − dz² is 0.00, with z along the axis of Vzz. These counts move charge from anions to cations, so they compare only between sites with like neighbours, and to about 0.03 electron. A positive imbalance makes Vzz more positive, but uneven p orbitals, which aren't counted, often outweigh it.", "At Y1, Y2, P, Se1 and Se2, a coarser mesh of k-points may change the gradient by up to a quarter, or by 0.04 × 10²¹ V/m² where it is small.", "Where the asymmetry is near 1, Vzz's sign and axis say little."]}, "run_times": {"this_property": ["r²SCAN single point with electric field gradients, 2 runs (8 atoms): 18 s (960 k-points) and 30 s (2,112 k-points) on 16 vCPUs (AMD EPYC).", "r²SCAN single point (8 atoms, 480 k-points): 15 s on 16 vCPUs (Intel Xeon).", "Together these used 17 vCPU-minutes."]}}